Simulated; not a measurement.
{"series": "A free film of a compound in the phase rutile (P4₂/mnm) with (110) faces, 6 layers of cations thick, in a 2×1 cell, at its crystal's own lattice, bare, doped with 1 × (2 Y for the host's cation and 1 O vacancy) in the cell", "what_changes": "the compound", "about": "These values are gathered from the members' own records, and the series may have further members that aren't given here. A pair of members is compared in the methods that have both. The methods disagree on it if two put it in opposite orders, each by more than any stated margin, and it's otherwise too close to tell if one is within that margin. Signs are counted likewise. A percentage is null where the mean size is within the margin. Agreement between methods doesn't show that they're right.", "quantities": [{"quantity": "the segregation energy from the middle to the top layer, in eV for each atom of the first-named dopant", "methods_and_checks": ["Single points, in VASP unless another code is named, on r²SCAN+rVV10 structures that the learned potential PET-MAD searched, at 0 K with static nuclei. One-shot HSE06 is HSE06's energy and levels on r²SCAN+rVV10's orbitals, without self-consistency. Each member is in the lowest form that was found to keep its phase and its dopants' depth, and their sites in those needn't be alike. r²SCAN+rVV10's segregation energies, against 4 estimated from annealed surfaces (Y in ZrO2 and Al2O3, Ca in MgO and Mg in Al2O3): 143% off on average (our mark is 50%), and 3 are too large in size; 4 of 4 have the right sign. This missed our marks. Their trends across dopants, and the solution energies, are unchecked. A search with twice the effort, from another seed, found a lower form, by over 0.05 eV a cell, in 3 of 35 of the dopants' depths that keep their phase. The largest gain was 1.05 eV a cell, or 70% of their mean solution energy."], "members": [{"member": "TiO2", "note": "Its record lists doubts.", "r²SCAN+rVV10": -0.524, "r²SCAN": -0.428, "PBEsol": -0.338, "LDA": -0.49, "one-shot HSE06": -0.396}, {"member": "GeO2", "note": "Its record lists doubts. With the dopants in the middle, the film is 1.7 Å thicker than undoped, so the values that count from there include that swelling, and needn't hold for dilute dopants.", "r²SCAN+rVV10": -1.416, "r²SCAN": -1.164, "PBEsol": -1.068, "LDA": -1.528, "one-shot HSE06": -1.063}], "agreement": {"margin": 0.03, "all methods": {"on_each_member's_sign": {"agree": 2, "disagree": 0}, "on_each_pair's_order": {"agree": 1, "disagree": 0}}, "r²SCAN against r²SCAN+rVV10": {"on_each_member's_sign": {"agree": 2, "disagree": 0}, "on_each_pair's_order": {"agree": 1, "disagree": 0}, "mean_difference": 0.174, "mean_absolute_difference_as_percent_of_the_mean_size": 17.9, "mean_absolute_difference_in_changes_between_members_as_percent_of_their_mean_size": 17.5}, "PBEsol against r²SCAN+rVV10": {"on_each_member's_sign": {"agree": 2, "disagree": 0}, "on_each_pair's_order": {"agree": 1, "disagree": 0}, "mean_difference": 0.267, "mean_absolute_difference_as_percent_of_the_mean_size": 27.5, "mean_absolute_difference_in_changes_between_members_as_percent_of_their_mean_size": 18.2}, "LDA against r²SCAN+rVV10": {"on_each_member's_sign": {"agree": 2, "disagree": 0}, "on_each_pair's_order": {"agree": 1, "disagree": 0}, "mean_difference": -0.039, "mean_absolute_difference_as_percent_of_the_mean_size": 7.5, "mean_absolute_difference_in_changes_between_members_as_percent_of_their_mean_size": 16.4}, "one-shot HSE06 against r²SCAN+rVV10": {"on_each_member's_sign": {"agree": 2, "disagree": 0}, "on_each_pair's_order": {"agree": 1, "disagree": 0}, "mean_difference": 0.24, "mean_absolute_difference_as_percent_of_the_mean_size": 24.8, "mean_absolute_difference_in_changes_between_members_as_percent_of_their_mean_size": 25.2}}}, {"quantity": "the segregation energy from the middle to the second layer, in eV for each atom of the first-named dopant", "methods_and_checks": ["Single points, in VASP unless another code is named, on r²SCAN+rVV10 structures that the learned potential PET-MAD searched, at 0 K with static nuclei. One-shot HSE06 is HSE06's energy and levels on r²SCAN+rVV10's orbitals, without self-consistency. Each member is in the lowest form that was found to keep its phase and its dopants' depth, and their sites in those needn't be alike. r²SCAN+rVV10's segregation energies, against 4 estimated from annealed surfaces (Y in ZrO2 and Al2O3, Ca in MgO and Mg in Al2O3): 143% off on average (our mark is 50%), and 3 are too large in size; 4 of 4 have the right sign. This missed our marks. Their trends across dopants, and the solution energies, are unchecked. A search with twice the effort, from another seed, found a lower form, by over 0.05 eV a cell, in 3 of 35 of the dopants' depths that keep their phase. The largest gain was 1.05 eV a cell, or 70% of their mean solution energy."], "members": [{"member": "TiO2", "note": "Its record lists doubts.", "r²SCAN+rVV10": -0.234, "r²SCAN": -0.247, "PBEsol": -0.229, "LDA": -0.208, "one-shot HSE06": -0.277}, {"member": "GeO2", "note": "Its record lists doubts. With the dopants in the middle, the film is 1.7 Å thicker than undoped, so the values that count from there include that swelling, and needn't hold for dilute dopants.", "r²SCAN+rVV10": -0.123, "r²SCAN": 0.069, "PBEsol": 0.013, "LDA": -0.27, "one-shot HSE06": 0.177}], "agreement": {"margin": 0.03, "all methods": {"on_each_member's_sign": {"agree": 1, "disagree": 1}, "on_each_pair's_order": {"agree": 0, "disagree": 1}}, "r²SCAN against r²SCAN+rVV10": {"on_each_member's_sign": {"agree": 1, "disagree": 1}, "on_each_pair's_order": {"agree": 1, "disagree": 0}, "mean_difference": 0.0895, "mean_absolute_difference_as_percent_of_the_mean_size": 57.4, "mean_absolute_difference_in_changes_between_members_as_percent_of_their_mean_size": 184.7}, "PBEsol against r²SCAN+rVV10": {"on_each_member's_sign": {"agree": 1, "disagree": 0, "too_close_to_tell": 1}, "on_each_pair's_order": {"agree": 1, "disagree": 0}, "mean_difference": 0.0705, "mean_absolute_difference_as_percent_of_the_mean_size": 39.5, "mean_absolute_difference_in_changes_between_members_as_percent_of_their_mean_size": 118.0}, "LDA against r²SCAN+rVV10": {"on_each_member's_sign": {"agree": 2, "disagree": 0}, "on_each_pair's_order": {"agree": 0, "disagree": 1}, "mean_difference": -0.0605, "mean_absolute_difference_as_percent_of_the_mean_size": 48.5, "mean_absolute_difference_in_changes_between_members_as_percent_of_their_mean_size": 155.9}, "one-shot HSE06 against r²SCAN+rVV10": {"on_each_member's_sign": {"agree": 1, "disagree": 1}, "on_each_pair's_order": {"agree": 1, "disagree": 0}, "mean_difference": 0.129, "mean_absolute_difference_as_percent_of_the_mean_size": 96.1, "mean_absolute_difference_in_changes_between_members_as_percent_of_their_mean_size": 309.0}}}, {"quantity": "the segregation energy from the second to the top layer, in eV for each atom of the first-named dopant", "methods_and_checks": ["Single points, in VASP unless another code is named, on r²SCAN+rVV10 structures that the learned potential PET-MAD searched, at 0 K with static nuclei. One-shot HSE06 is HSE06's energy and levels on r²SCAN+rVV10's orbitals, without self-consistency. Each member is in the lowest form that was found to keep its phase and its dopants' depth, and their sites in those needn't be alike. r²SCAN+rVV10's segregation energies, against 4 estimated from annealed surfaces (Y in ZrO2 and Al2O3, Ca in MgO and Mg in Al2O3): 143% off on average (our mark is 50%), and 3 are too large in size; 4 of 4 have the right sign. This missed our marks. Their trends across dopants, and the solution energies, are unchecked. A search with twice the effort, from another seed, found a lower form, by over 0.05 eV a cell, in 3 of 35 of the dopants' depths that keep their phase. The largest gain was 1.05 eV a cell, or 70% of their mean solution energy."], "members": [{"member": "TiO2", "note": "Its record lists doubts.", "r²SCAN+rVV10": -0.29, "r²SCAN": -0.181, "PBEsol": -0.108, "LDA": -0.282, "one-shot HSE06": -0.119}, {"member": "GeO2", "note": "Its record lists doubts. With the dopants in the middle, the film is 1.7 Å thicker than undoped, so the values that count from there include that swelling, and needn't hold for dilute dopants.", "r²SCAN+rVV10": -1.293, "r²SCAN": -1.233, "PBEsol": -1.081, "LDA": -1.257, "one-shot HSE06": -1.239}], "agreement": {"margin": 0.03, "all methods": {"on_each_member's_sign": {"agree": 2, "disagree": 0}, "on_each_pair's_order": {"agree": 1, "disagree": 0}}, "r²SCAN against r²SCAN+rVV10": {"on_each_member's_sign": {"agree": 2, "disagree": 0}, "on_each_pair's_order": {"agree": 1, "disagree": 0}, "mean_difference": 0.0845, "mean_absolute_difference_as_percent_of_the_mean_size": 10.7, "mean_absolute_difference_in_changes_between_members_as_percent_of_their_mean_size": 4.9}, "PBEsol against r²SCAN+rVV10": {"on_each_member's_sign": {"agree": 2, "disagree": 0}, "on_each_pair's_order": {"agree": 1, "disagree": 0}, "mean_difference": 0.197, "mean_absolute_difference_as_percent_of_the_mean_size": 24.9, "mean_absolute_difference_in_changes_between_members_as_percent_of_their_mean_size": 3.0}, "LDA against r²SCAN+rVV10": {"on_each_member's_sign": {"agree": 2, "disagree": 0}, "on_each_pair's_order": {"agree": 1, "disagree": 0}, "mean_difference": 0.022, "mean_absolute_difference_as_percent_of_the_mean_size": 2.8, "mean_absolute_difference_in_changes_between_members_as_percent_of_their_mean_size": 2.8}, "one-shot HSE06 against r²SCAN+rVV10": {"on_each_member's_sign": {"agree": 2, "disagree": 0}, "on_each_pair's_order": {"agree": 1, "disagree": 0}, "mean_difference": 0.112, "mean_absolute_difference_as_percent_of_the_mean_size": 14.2, "mean_absolute_difference_in_changes_between_members_as_percent_of_their_mean_size": 11.7}}}, {"quantity": "the solution energy in the middle, against the dopants' and the host's own compounds, in eV for each atom of the first-named dopant", "methods_and_checks": ["Single points, in VASP unless another code is named, on r²SCAN+rVV10 structures that the learned potential PET-MAD searched, at 0 K with static nuclei. One-shot HSE06 is HSE06's energy and levels on r²SCAN+rVV10's orbitals, without self-consistency. Each member is in the lowest form that was found to keep its phase and its dopants' depth, and their sites in those needn't be alike. r²SCAN+rVV10's segregation energies, against 4 estimated from annealed surfaces (Y in ZrO2 and Al2O3, Ca in MgO and Mg in Al2O3): 143% off on average (our mark is 50%), and 3 are too large in size; 4 of 4 have the right sign. This missed our marks. Their trends across dopants, and the solution energies, are unchecked. A search with twice the effort, from another seed, found a lower form, by over 0.05 eV a cell, in 3 of 35 of the dopants' depths that keep their phase. The largest gain was 1.05 eV a cell, or 70% of their mean solution energy."], "members": [{"member": "TiO2", "note": "Its record lists doubts.", "r²SCAN+rVV10": 0.898, "r²SCAN": 0.809, "PBEsol": 0.684, "LDA": 0.796, "one-shot HSE06": 0.726}, {"member": "GeO2", "note": "Its record lists doubts. With the dopants in the middle, the film is 1.7 Å thicker than undoped, so the values that count from there include that swelling, and needn't hold for dilute dopants.", "r²SCAN+rVV10": 1.374, "r²SCAN": 1.132, "PBEsol": 1.062, "LDA": 1.491, "one-shot HSE06": 0.954}], "agreement": {"margin": 0.03, "all methods": {"on_each_member's_sign": {"agree": 2, "disagree": 0}, "on_each_pair's_order": {"agree": 1, "disagree": 0}}, "r²SCAN against r²SCAN+rVV10": {"on_each_member's_sign": {"agree": 2, "disagree": 0}, "on_each_pair's_order": {"agree": 1, "disagree": 0}, "mean_difference": -0.166, "mean_absolute_difference_as_percent_of_the_mean_size": 14.6, "mean_absolute_difference_in_changes_between_members_as_percent_of_their_mean_size": 32.1}, "PBEsol against r²SCAN+rVV10": {"on_each_member's_sign": {"agree": 2, "disagree": 0}, "on_each_pair's_order": {"agree": 1, "disagree": 0}, "mean_difference": -0.263, "mean_absolute_difference_as_percent_of_the_mean_size": 23.2, "mean_absolute_difference_in_changes_between_members_as_percent_of_their_mean_size": 20.6}, "LDA against r²SCAN+rVV10": {"on_each_member's_sign": {"agree": 2, "disagree": 0}, "on_each_pair's_order": {"agree": 1, "disagree": 0}, "mean_difference": 0.0075, "mean_absolute_difference_as_percent_of_the_mean_size": 9.6, "mean_absolute_difference_in_changes_between_members_as_percent_of_their_mean_size": 46.0}, "one-shot HSE06 against r²SCAN+rVV10": {"on_each_member's_sign": {"agree": 2, "disagree": 0}, "on_each_pair's_order": {"agree": 1, "disagree": 0}, "mean_difference": -0.296, "mean_absolute_difference_as_percent_of_the_mean_size": 26.1, "mean_absolute_difference_in_changes_between_members_as_percent_of_their_mean_size": 52.1}}}, {"quantity": "the solution energy in the top layer, against the dopants' and the host's own compounds, in eV for each atom of the first-named dopant", "methods_and_checks": ["Single points, in VASP unless another code is named, on r²SCAN+rVV10 structures that the learned potential PET-MAD searched, at 0 K with static nuclei. One-shot HSE06 is HSE06's energy and levels on r²SCAN+rVV10's orbitals, without self-consistency. Each member is in the lowest form that was found to keep its phase and its dopants' depth, and their sites in those needn't be alike. r²SCAN+rVV10's segregation energies, against 4 estimated from annealed surfaces (Y in ZrO2 and Al2O3, Ca in MgO and Mg in Al2O3): 143% off on average (our mark is 50%), and 3 are too large in size; 4 of 4 have the right sign. This missed our marks. Their trends across dopants, and the solution energies, are unchecked. A search with twice the effort, from another seed, found a lower form, by over 0.05 eV a cell, in 3 of 35 of the dopants' depths that keep their phase. The largest gain was 1.05 eV a cell, or 70% of their mean solution energy."], "members": [{"member": "TiO2", "note": "Its record lists doubts.", "r²SCAN+rVV10": 0.375, "r²SCAN": 0.38, "PBEsol": 0.346, "LDA": 0.306, "one-shot HSE06": 0.33}, {"member": "GeO2", "note": "Its record lists doubts. With the dopants in the middle, the film is 1.7 Å thicker than undoped, so the values that count from there include that swelling, and needn't hold for dilute dopants.", "r²SCAN+rVV10": -0.042, "r²SCAN": -0.032, "PBEsol": -0.005, "LDA": -0.036, "one-shot HSE06": -0.108}], "agreement": {"margin": 0.03, "all methods": {"on_each_member's_sign": {"agree": 1, "disagree": 0, "too_close_to_tell": 1}, "on_each_pair's_order": {"agree": 1, "disagree": 0}}, "r²SCAN against r²SCAN+rVV10": {"on_each_member's_sign": {"agree": 2, "disagree": 0}, "on_each_pair's_order": {"agree": 1, "disagree": 0}, "mean_difference": 0.0075, "mean_absolute_difference_as_percent_of_the_mean_size": 3.6, "mean_absolute_difference_in_changes_between_members_as_percent_of_their_mean_size": 1.2}, "PBEsol against r²SCAN+rVV10": {"on_each_member's_sign": {"agree": 1, "disagree": 0, "too_close_to_tell": 1}, "on_each_pair's_order": {"agree": 1, "disagree": 0}, "mean_difference": 0.004, "mean_absolute_difference_as_percent_of_the_mean_size": 15.8, "mean_absolute_difference_in_changes_between_members_as_percent_of_their_mean_size": 15.8}, "LDA against r²SCAN+rVV10": {"on_each_member's_sign": {"agree": 2, "disagree": 0}, "on_each_pair's_order": {"agree": 1, "disagree": 0}, "mean_difference": -0.0315, "mean_absolute_difference_as_percent_of_the_mean_size": 18.0, "mean_absolute_difference_in_changes_between_members_as_percent_of_their_mean_size": 18.0}, "one-shot HSE06 against r²SCAN+rVV10": {"on_each_member's_sign": {"agree": 2, "disagree": 0}, "on_each_pair's_order": {"agree": 1, "disagree": 0}, "mean_difference": -0.0555, "mean_absolute_difference_as_percent_of_the_mean_size": 26.6, "mean_absolute_difference_in_changes_between_members_as_percent_of_their_mean_size": 5.0}}}, {"quantity": "the change in the top's vacuum level over the bottom's, with the dopants in the top layer, in eV", "methods_and_checks": ["Single points, in VASP unless another code is named, on r²SCAN+rVV10 structures that the learned potential PET-MAD searched, at 0 K with static nuclei. One-shot HSE06 is HSE06's energy and levels on r²SCAN+rVV10's orbitals, without self-consistency. Each member is in the lowest form that was found to keep its phase and its dopants' depth, and their sites in those needn't be alike. It hasn't been checked against measurements. A search with twice the effort, from another seed, found a lower form, by over 0.05 eV a cell, in 3 of 35 of the dopants' depths that keep their phase. The largest gain was 1.05 eV a cell, or 70% of their mean solution energy. A doped film often has several nearly tied forms, and which is lowest can change the vacuum's step by 1 eV, or as much as its whole size."], "members": [{"member": "TiO2", "note": "Its record lists doubts.", "r²SCAN+rVV10": -0.58, "r²SCAN": -0.59, "PBEsol": -0.57, "LDA": -0.57}, {"member": "GeO2", "note": "Its record lists doubts. With the dopants in the middle, the film is 1.7 Å thicker than undoped, so the values that count from there include that swelling, and needn't hold for dilute dopants.", "r²SCAN+rVV10": -0.6, "r²SCAN": -0.6, "PBEsol": -0.55, "LDA": -0.54}], "agreement": {"margin": 0.05, "all methods": {"on_each_member's_sign": {"agree": 2, "disagree": 0}, "on_each_pair's_order": {"agree": 0, "disagree": 0, "too_close_to_tell": 1}}, "r²SCAN against r²SCAN+rVV10": {"on_each_member's_sign": {"agree": 2, "disagree": 0}, "on_each_pair's_order": {"agree": 0, "disagree": 0, "too_close_to_tell": 1}, "mean_difference": -0.005, "mean_absolute_difference_as_percent_of_the_mean_size": 0.8, "mean_absolute_difference_in_changes_between_members_as_percent_of_their_mean_size": null}, "PBEsol against r²SCAN+rVV10": {"on_each_member's_sign": {"agree": 2, "disagree": 0}, "on_each_pair's_order": {"agree": 0, "disagree": 0, "too_close_to_tell": 1}, "mean_difference": 0.03, "mean_absolute_difference_as_percent_of_the_mean_size": 5.1, "mean_absolute_difference_in_changes_between_members_as_percent_of_their_mean_size": null}, "LDA against r²SCAN+rVV10": {"on_each_member's_sign": {"agree": 2, "disagree": 0}, "on_each_pair's_order": {"agree": 0, "disagree": 0, "too_close_to_tell": 1}, "mean_difference": 0.035, "mean_absolute_difference_as_percent_of_the_mean_size": 5.9, "mean_absolute_difference_in_changes_between_members_as_percent_of_their_mean_size": null}}}]}